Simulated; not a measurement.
{"formula": "Na2Cu2ZrS4", "space_group": "C2/m", "property": "point defect", "of": {"defect": "Mg on Cu's site"}, "method": {"name": "r²SCAN supercell at one k-point, searched from several starting structures in PBEsol, corrected for its size, and set against HSE06's band edges", "program": "VASP 6.6.1, with our DFT code for the band edges and the permittivity, and pydefect 0.10.1 for the correction"}, "notes": ["Only the nearest neighbours are listed, so longer bonds may be left out.", "The remaining notes are on the crystal's structure and ground state.", "r²SCAN puts Cu's and Ag's filled d levels too high, so such a compound's gap is typically 0.6 to 1.1 eV too narrow, and can close."], "caution": "Some of these results are doubtful; see the notes after them.", "values": {"host_band_gap_eV": 0.73, "stable_charges": [1, 0], "further_charges_may_be_stable": true, "transition_levels": [{"charges": "+1/0", "above_valence_band_eV": null, "below_conduction_band_eV": null}], "formation_energy_with_fermi_level_at_valence_band_top_eV": {"+1": 0.47, "0": null}, "formation_energy_with_fermi_level_in_mid_gap_eV": 0.84, "growth_for_these_energies": {"favours_the_defect": "most", "chemical_potentials_from_elements_at_0_K_eV": {"Mg": -2.63, "Cu": 0.0}, "in_equilibrium_with": ["elemental Cu", "solid NaCu₅S₃ from our own calculations", "solid Na₂ZrS₃ from the Materials Project", "solid NaCuZrS₃ from the Materials Project", "solid MgS from the Materials Project"]}}, "structure": {"cell": {"a": 13.676, "b": 3.728, "c": 7.068, "beta": 112.45}, "sites": [["Na", "4i", 0.138, 0, 0.5591], ["Cu", "4i", 0.32, 0, 0.0116], ["Zr", "2a", 0, 0, 0], ["S", "4i", 0.2045, 0, 0.2008], ["S", "4i", 0.4891, 0, 0.2469]], "relaxed_in": "r²SCAN", "starting_structure": "a calculated one from the Materials Project"}, "ground_state": {"method": "r²SCAN", "program": "our DFT code", "energy_above_hull_meV_per_atom": 1, "magnetic_order": "none"}, "notes_on_the_results": {"notes": ["Charges from +1 to −1 were calculated, in a supercell of 54 atoms whose images lie 9.5 Å apart. There, at one mean-value k-point, away from Γ, VASP relaxed ten defect structures with PBEsol, and then, with r²SCAN, the best at each charge that the defect held. A relaxation stops, often at its first step in the second functional, once it is predicted to gain under 4 meV more in the first or 8 meV in the second, and that gain is counted. One that runs out of steps may have up to 50 meV left. The size correction (after Kumagai and Oba) uses a static permittivity of 12 to 33 by axis, from our DFT code's perturbation theory with r²SCAN. That functional gives this crystal a direct gap of only 0.11 eV, so the permittivity is a rough one, from a coarse k-mesh that avoids the points of high symmetry.", "Aligned by the mean electrostatic potential, HSE06's valence-band top lies 0.56 eV below r²SCAN's, and its conduction-band bottom 0.06 eV above r²SCAN's, whose gap is 0.11 eV with the supercell's settings. Unless it is said below, a deep level stays put while those edges move, so its depth changes by that edge's shift.", "The level (+1/0) isn't settled: at a charge of 0, not every starting structure settled in the search for a distortion that traps its electron. It isn't known whether the defect can turn negative.", "At a charge of +1, it has 4 S at 2.36 to 2.40 Å and 2 Cu at 2.70 Å, where Cu had 4 S at 2.27 to 2.43 Å and 2 Cu at 2.63 Å.", "At a charge of −1 the extra electrons spread widely from each of the search's usual starting structures that settled in PBEsol, whose conduction band lies too low. So four distorted starting structures were relaxed again at a k-point where that band lies 0.75 eV higher. None gave a settled structure with those electrons localised in the gap. A DX centre isn't ruled out.", "These further numbers aren't settled. With a calculated band mass of 0.47 free-electron masses, a hydrogen-like model would bind the electron at a charge of 0 by roughly 0.013 eV.", "These numbers aren't settled, and are only for information. With the Fermi level at the valence-band top, the formation energy came out at 1.19 eV or less at a charge of 0. A bound isn't a run's energy, but that of the next charge with a weakly bound carrier added."], "on_the_method": {"known_error": "Twenty donors' levels were 0.15 eV from measured ones on average, but the seven deeper than 0.1 eV were 0.4 off and the worst 1.4; formation energies were 0.5 eV off for Schottky and Frenkel pairs, nearly all in halides, and a like calculation of neutral oxygen vacancies was 0.8 eV off."}}, "run_times": {"this_property": ["Our DFT code, r²SCAN single point (9 atoms, 60 k-points): 8 s on 4 vCPUs (Intel Xeon).", "Our DFT code, HSE06 single point with band energies, 2 runs (9 atoms, 108 k-points): 36 s (bands at 1 k-point) and 93 s (bands at 5 k-points) on 16 vCPUs.", "Our DFT code, HSE06 single point (9 atoms, 108 k-points): 43 s on 16 vCPUs (Intel Xeon).", "Our DFT code, r²SCAN single point with band energies (9 atoms, 108 k-points, bands at 4 k-points): 11 s on 4 vCPUs (Intel Xeon).", "Our DFT code, r²SCAN DFPT permittivity and Born charges with their ground state (9 atoms, 60 k-points): 48 s on 16 vCPUs (AMD EPYC).", "Our DFT code, r²SCAN DFPT Γ-point phonons with their ground state (9 atoms, 60 k-points): 7.0 min on 16 vCPUs (Intel Xeon).", "pydefect, finite-size charge corrections, 9 runs: 2 to 4 s each on 4 vCPUs, summing to 27 s.", "Its runs, timed or not, include those on the perfect crystal, and any on an element, but not those behind its hull of competing phases."]}}